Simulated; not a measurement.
{"title": "Selective deposition: the packing of a layer of benzaldehyde on bare TiN(100)", "series": [{"series": "Selective deposition: a layer of benzaldehyde on each surface", "what_changes": "the surface"}, {"series": "Selective deposition: a layer of each inhibitor on bare TiN(100)", "what_changes": "the inhibitor"}], "layer": "a layer of whole benzaldehyde molecules", "equation": "benzaldehyde → benzaldehyde*", "notation": "A star marks what is bound to the surface.", "method": {"slab": "The slab was cut from the bulk crystal, with 4 atomic layers. The lowest 2 are held at the bulk's places. Its pattern was then repeated in a wider cell. For this record DFT relaxed all but the 80 held atoms of the slab's 160 (Ti₈₀N₈₀), in a periodic cell of 13.36 by 13.36 Å at 90° (1.78 nm²) that is 27.5 Å high.", "dft": "Plane-wave PAW DFT, with a cutoff of 540 eV (around which the plane waves fade out), a 2×2 mesh of k-points shifted from Γ by 0.5 and 0.5 of a step, Gaussian smearing of 0.2 eV and a dipole correction. Each gas is one molecule in a box, at the same cutoff. Structures were converged on r²SCAN+rVV10's own forces, nearly always to 0.04 eV/Å, and to 0.1 unless a doubt says otherwise, by our optimiser, in which a learned potential only chooses the next point. Each energy is then a single point with a search for lower electronic states, magnetic ones included. The values in optB88-vdW, rev-vdW-DF2 and RPBE are such single points on r²SCAN+rVV10's structures, and not those methods' own minima or saddles. RPBE has no dispersion term, so can put a state that dispersion binds, as it does a large adsorbed molecule, far too high.", "form": "Its form is the adsorbed molecule's, with no further reaction. Our rule on r²SCAN+rVV10's rates picked it as the likeliest to last, of the forms that were calculated.", "search": "Molecules were added one at a time, from 501 starts in all, which the potential PET-MAD (PET-MAD-S 1.6, learned from r²SCAN without spin), with D3(BJ) added, relaxed and ranked. The molecules could change their sites, and evenly spaced starts were tried too. The best were also annealed from 450 K with a second learned potential. At each listed coverage DFT took a few steps from the best few of each search, and relaxed the lowest. A lower packing may exist.", "lower_forms": "In r²SCAN+rVV10, the search for a precursor's reactions on this layer found the cell with 3 molecules 0.35 eV lower and the layer with a hole 0.35 eV lower. DFT relaxed each such form, in which molecules or protons have moved. The energies below are the lowest forms', but the structures, their other properties and the run times are the first search's. RPBE wasn't run on all those forms, so some energies lack it."}, "known_errors": ["This method's transition states missed our check against measurements: r²SCAN+rVV10 put 18 of 19, mostly of small molecules on silicon and metals, lower against the gas than experiments do, and was off by 0.38 eV on average (76% of their mean size, or 3.7 decades in a rate at 250 °C), and rev-vdW-DF2 by 0.30 eV (59%). A second check judged r²SCAN+rVV10's mean errors by pass marks that we fixed beforehand. Its measurements are mostly of small molecules, and its desorptions mostly of weakly bound ones, near 200 K. The 55 free-energy barriers to desorption from metals were 22% off, mostly too high, which passes, but is no better than guessing one value for all (rev-vdW-DF2 was 30% off, mostly too low, and misses). Without Au and Ag r²SCAN+rVV10's error is 32%, which would miss. The 31 on bare oxides and graphite were 18% off, which passes (rev-vdW-DF2 was 29% off, and misses). The 20 prefactors of desorption were 1.5 decades off, mostly too high, which only just passes, but is no better than guessing one value for all. The 16 free-energy barriers to a first reaction on metals were 26% off, mostly too low, which misses (rev-vdW-DF2 was 26% off, mostly too low, and misses). The 14 free-energy barriers to a layer's decomposition on metals were 51% off, mostly too high, which misses, and is no better than guessing one value for all (rev-vdW-DF2 was 50% off, and misses). The worst was four times too high, in a perfect layer that left its fragments no free site, and 3 more layers gave no value. The 10 chances that a precursor reacts at a collision were 4.2 decades off, too high in 8, which misses, and is no better than guessing one value for all (rev-vdW-DF2 was 4.0 decades off, too high in 8, and misses). About half of those references are our estimates from the dose that saturates a face, whereas the calculation is for its best site. The 12 chances that H₂ or CH₄ reacts at a collision with a metal were 1.6 decades off, too high in 12, which passes (rev-vdW-DF2 was 1.0 decades off, too high in 10, and passes). The 43 full layers' densities were 27% off, which misses. On metals the outcome was right for 42 of 43 molecules that react on heating, and 18 of 27 that leave whole, which misses. Another 5 of its slowest cases hadn't ended. No rate was checked for a precursor of Mo, Ru or Hf, on a native oxide, or for any precursor on a layer.", "Of 30 random early layers that were searched again, twice as hard and from another seed, 28 (nine on conductors) were compared in r²SCAN+rVV10, as the other two had since been given another form. The full layer's count changed in 10 (36%), by one molecule in seven and by two in three, so its density is rough. At the same coverage the mean energy of adding moved by 0.05 eV on average (4% of its mean size), either way. The first molecule's moved by over 0.1 eV in five, and by 0.69 eV (32%) at most.", "Every molecule takes one form, that of the first on the clean face, and counts only if it lies about as close to the face as that. Later reactions, such as further bonds to the face or cross-links, are left out, as are the barriers to adding each molecule. The cell holds a whole number of molecules, so the density comes in steps of 0.56 per nm². A real layer has disorder and gaps that so small a cell can't show.", "Energies are electronic ones, extrapolated to no smearing, with no zero-point, thermal or entropy terms and no spin–orbit coupling. They hold for this slab and coverage, and the slab's size wasn't varied for this case.", "These are calculated steps on ideal slabs, and no forecast of whether or where a film grows, even where the methods agree. A rule that we built on such steps called 22 of 50 published cases of selective deposition rightly (44%), where always saying “no selectivity” gets 25."], "doubts": ["Some of these results are doubtful; see the notes after them."], "coverages": {"about": "An energy of adding is the equation's, for each molecule that was added since the row before, and is negative where that is favourable. Heights are those of each molecule's top atom above the clean face's four highest heavy atoms. The hidden share and the widest opening (a circle's diameter) are of the molecules' van der Waals spheres, seen from straight above. The spacing is the mean distance to the nearest molecule's foot. Charges are Bader's, for each molecule's largest fragment. All but the energies are r²SCAN+rVV10's.", "in_order": [{"molecules": 0, "per_nm2": 0.0, "dipole_e_Å": -0.25, "work_function_eV": 2.81}, {"molecules": 1, "per_nm2": 0.6, "energy_of_adding_eV": {"rev-vdW-DF2": -1.6, "optB88-vdW": -1.79, "RPBE": 0.01}, "bonds_to_the_face": {"O–Ti": {"for_each_molecule": 1.0, "mean_Å": 1.86}, "C–Ti": {"for_each_molecule": 1.0, "mean_Å": 2.43}}, "heights_Å": [3.4], "spacing_Å": 13.4, "hidden_share": 0.23, "widest_opening_Å": 10.5, "charge_e": -1.1, "dipole_e_Å": -0.62, "work_function_eV": 3.17}, {"molecules": 2, "per_nm2": 1.1, "bonds_to_the_face": {"O–Ti": {"for_each_molecule": 1.0, "mean_Å": 1.94}, "C–Ti": {"for_each_molecule": 3.0, "mean_Å": 2.58}}, "heights_Å": [3.1, 3.1], "spacing_Å": 6.7, "hidden_share": 0.47, "widest_opening_Å": 6.1, "charge_e": -1.1, "dipole_e_Å": -0.95, "work_function_eV": 3.49}, {"molecules": 3, "per_nm2": 1.7, "energy_of_adding": "In r²SCAN+rVV10 it's -1.66 eV between the first search's packings, and -2.01 between the lowest forms found. What lowered one of the two cells may lower the other too, so it probably lies between those.", "bonds_to_the_face": {"O–Ti": {"for_each_molecule": 1.0, "mean_Å": 1.94}, "C–Ti": {"for_each_molecule": 1.7, "mean_Å": 2.58}}, "heights_Å": [2.9, 3.2, 4.1], "spacing_Å": 5.4, "hidden_share": 0.68, "widest_opening_Å": 6.0, "charge_e": -0.92, "dipole_e_Å": -1.15, "cell's_moment_muB": 0.9, "work_function_eV": 3.68}, {"molecules": 4, "per_nm2": 2.2, "is": "the full layer", "bonds_to_the_face": {"O–Ti": {"for_each_molecule": 1.0, "mean_Å": 1.96}, "C–Ti": {"for_each_molecule": 1.5, "mean_Å": 2.56}}, "heights_Å": [3.0, 3.0, 4.2, 4.2], "spacing_Å": 5.5, "hidden_share": 0.89, "widest_opening_Å": 1.1, "charge_e": -0.87, "dipole_e_Å": -1.19, "cell's_moment_muB": 1.8, "work_function_eV": 3.71}, {"is": "one more than the full layer", "bonds_to_the_face": {"O–Ti": {"for_each_molecule": 1.0, "mean_Å": 1.95}, "C–Ti": {"for_each_molecule": 1.0}}, "heights_Å": [3.0, 3.2, 3.6, 6.4, 7.8], "spacing_Å": 3.6, "hidden_share": 0.91, "widest_opening_Å": 1.3, "charge_e": -0.74, "dipole_e_Å": -0.79, "cell's_moment_muB": 0.8, "work_function_eV": 3.3}]}, "full_layer": {"criterion": "By our own criterion the layer is full once further molecules would each gain over 0.5 eV less than the first, on average. That is the least limit that we use.", "molecules": 4, "per_nm2": 2.2, "count_by_each_method_among_the_listed_coverages": {"r²SCAN+rVV10": 4, "rev-vdW-DF2": 5, "optB88-vdW": 5}}, "values": [{"quantity": "the energy of adding the first molecule"}, {"quantity": "the mean energy of adding a molecule, up to the full layer", "eV": {"r²SCAN+rVV10": -2.14, "rev-vdW-DF2": -1.71, "optB88-vdW": -1.93, "RPBE": 0.07}, "agreement": "The slab's 3 methods with dispersion agree on the sign, and span 0.43 eV, or 20% of r²SCAN+rVV10's value. RPBE, without dispersion, has the opposite sign to r²SCAN+rVV10."}], "desorption": {"about": "Rates are by transition-state theory, from each named method's energies on r²SCAN+rVV10's structures, with a value for each temperature. The spread is the range of the methods' logarithms. rev-vdW-DF2 and optB88-vdW are close kin, so their agreement shows little. Gases are ideal, with their translation, rigid rotation, symmetry number and spin. Calculated vibrations are r²SCAN+rVV10's harmonic ones, of the whole molecule and of the surface's light atoms that it engages. A small imaginary one counts as real, and any under 50 cm⁻¹ is raised to that. Every site is taken to cover 0.2 nm², to match the calculated one, to ignore its neighbours and to trap each molecule that strikes it while it's empty. Desorption follows from that by detailed balance. “At once” marks a constant over kT/h, about 10¹³ s⁻¹, where this theory fails and no spread is given. Tunnelling, other conformers and a weakly bound molecule's free gliding are left out, so the spread isn't the whole error. These are single steps on an ideal face, and not rates of growth. The rates below, of a molecule alone and from the full layer, both take the vibrations of a lone molecule on the clean face.", "celsius": [150, 250, 350, 450], "log10_per_second_alone": {"rev-vdW-DF2": [0.5, 4.1, 6.5, 8.2], "optB88-vdW": [-1.8, 2.2, 4.9, 6.9]}}, "notes": ["On a 3×3 mesh of k-points, r²SCAN+rVV10 moves the first molecule's energy by -0.07 eV (3%).", "On a 3×3 mesh of k-points, r²SCAN+rVV10 moves the full layer's mean energy by -0.04 eV (2%).", "rev-vdW-DF2's values are less sure, since the program warned of the cell with 5 molecules (density in vacuum).", "RPBE's values are less sure, since the program warned of the cell with 5 molecules (density in vacuum)."], "structure": {"about": "The full layer as r²SCAN+rVV10 relaxed it, in Å, without the hydrogens on carbon. The vacuum lies along +z.", "cell_in_the_plane": [[13.36, 0.0], [0.0, 13.36]], "molecules": ["O 3.46 4.94 14.37; C 2.18 4.61 14.59; C 1.66 3.33 14.81; C 0.25 3.14 15.08; C -0.31 1.89 15.14; C 0.45 0.71 14.94; C 1.85 0.86 14.88; C 2.45 2.11 14.79", "O 10.14 4.94 14.37; C 8.86 4.61 14.59; C 8.34 3.33 14.81; C 6.93 3.14 15.08; C 6.37 1.89 15.14; C 7.13 0.71 14.94; C 8.53 0.86 14.88; C 9.13 2.11 14.79", "O 10.62 11.86 14.42; C 10.03 10.90 15.09; C 10.66 9.67 15.33; C 9.96 8.58 15.91; C 10.59 7.37 16.13; C 11.94 7.19 15.80; C 12.65 8.25 15.24; C 12.03 9.47 14.97", "O 3.94 11.86 14.42; C 3.35 10.90 15.09; C 3.98 9.67 15.33; C 3.28 8.58 15.91; C 3.91 7.37 16.13; C 5.26 7.19 15.80; C 5.97 8.25 15.24; C 5.35 9.47 14.97"], "atoms_of_the_face_that_they_are_bonded_to": "Ti 2.66 1.34 12.30; Ti 4.03 12.04 12.45; Ti 9.34 1.34 12.30; Ti 10.71 12.04 12.45; Ti 1.31 3.99 12.34; Ti 3.98 5.31 12.53; Ti 7.99 3.99 12.34; Ti 10.66 5.31 12.53"}, "notes_on_the_results": {"doubts": ["In the full layer 2 of the 4 molecules carry an unpaired electron."]}, "run_times": ["search for a layer's packing with the learned potential PET-MAD and D3(BJ), 11 runs (174 to 314 atoms): 539 to 3,829 s each on 32 vCPUs (AMD EPYC).", "r²SCAN+rVV10 relaxation, with the learned potential PET-MAD choosing the steps, 8 runs (160 to 272 atoms): 127 to 1,086 s each on 16 vCPUs (AMD EPYC, Intel Xeon).", "r²SCAN+rVV10 single point, with a search for lower electronic states, 14 runs (160 to 272 atoms): 974 to 13,452 s each on 16 vCPUs (AMD EPYC, Intel Xeon).", "anneals by molecular dynamics, and relaxations with a learned potential, and not DFT, 10 runs (174 to 300 atoms): 168 to 269 s each on one shared H100.", "r²SCAN+rVV10 start of a relaxation, with the learned potential PET-MAD choosing the steps, 38 runs (174 to 272 atoms): 298 to 2,781 s each on 16 vCPUs (AMD EPYC, Intel Xeon).", "r²SCAN+rVV10 relaxation, with the learned potential PET-MAD choosing the steps, 9 runs (202 to 300 atoms): 744 to 2,716 s each on 32 vCPUs (AMD EPYC, Intel Xeon).", "r²SCAN+rVV10 single point, with a search for lower electronic states, 13 runs (160 to 300 atoms): 678 to 3,900 s each on 32 vCPUs (AMD EPYC, Intel Xeon).", "r²SCAN+rVV10 start of a relaxation, with the learned potential PET-MAD choosing the steps, 10 runs (286 to 300 atoms): 161 to 959 s each on 32 vCPUs (AMD EPYC, Intel Xeon).", "r²SCAN+rVV10 relaxation of a molecule in the DFT code, with the learned potential PET-MAD choosing the steps (14 atoms): 75 s on 8 vCPUs (Intel Xeon).", "r²SCAN+rVV10 single point of a molecule in the DFT code, with a search for lower electronic states (14 atoms): 97 s on 8 vCPUs (AMD EPYC).", "search for a layer's weakest molecule with the learned potential PET-MAD and D3(BJ) (216 atoms): 65 s on 16 vCPUs (Intel Xeon).", "rev-vdW-DF2 single point, with a search for lower electronic states, 3 runs (160 to 188 atoms): 425 to 2,302 s each on 16 vCPUs (AMD EPYC, Intel Xeon).", "optB88-vdW single point, with a search for lower electronic states, 3 runs (160 to 188 atoms): 619 to 1,746 s each on 16 vCPUs (AMD EPYC, Intel Xeon).", "RPBE single point, with a search for lower electronic states, 3 runs (160 to 188 atoms): 404 to 1,756 s each on 16 vCPUs (AMD EPYC, Intel Xeon).", "rev-vdW-DF2 single point, with a search for lower electronic states, 3 runs (202 to 230 atoms): 281 to 611 s each on 32 vCPUs (AMD EPYC, Intel Xeon).", "optB88-vdW single point, with a search for lower electronic states, 3 runs (202 to 230 atoms): 394 to 885 s each on 32 vCPUs (AMD EPYC, Intel Xeon).", "RPBE single point, with a search for lower electronic states, 3 runs (202 to 230 atoms): 293 to 1,912 s each on 32 vCPUs (AMD EPYC, Intel Xeon).", "rev-vdW-DF2 single point of a molecule in the DFT code, with a search for lower electronic states (14 atoms): 40 s on 8 vCPUs (AMD EPYC).", "optB88-vdW single point of a molecule in the DFT code, with a search for lower electronic states (14 atoms): 38 s on 8 vCPUs (AMD EPYC).", "RPBE single point of a molecule in the DFT code, with a search for lower electronic states (14 atoms): 19 s on 8 vCPUs (AMD EPYC).", "r²SCAN+rVV10 single point, with a search for lower electronic states (216 atoms): 1,931 s on 60 vCPUs (Intel Xeon)."]}